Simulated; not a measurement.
{"formula": "K2SrVB5O12", "space_group": "P2_1", "property": "electric field gradients and quadrupole couplings", "method": {"name": "r²SCAN", "program": "dft", "known_error": "In our tests on 74 crystals, 83 quadrupole couplings of various elements lay typically 10% from the measured ones, and within 25% four times in five, though small ones can be far off."}, "notes": ["The gradients are for atoms at rest. Vzz is the tensor's principal value of largest size. A coupling is the size of eQVzz/h, for the isotope's tabulated quadrupole moment Q (Stone, IAEA, INDC(NDS)-0833, 2021). A site's number counts its element's sites in the structure's order.", "The remaining notes are on the crystal's structure and ground state.", "In a chromate or an alkali metal's vanadate, the gap in r²SCAN can be too wide, as four were by 15 to 23% in our tests."], "caution": "Some of these results are doubtful; see the notes after them.", "structure": {"cell": {"a": 6.633, "b": 8.405, "c": 9.981, "beta": 99.67}, "sites": [["K", "2a", 0.0976, 0, 0.4045], ["K", "2a", 0.1678, 0.5898, 0.2522], ["Sr", "2a", 0.432, 0.4666, 0.9724], ["V", "2a", 0.3382, 0.2579, 0.6934], ["B", "2a", 0.0209, 0.7773, 0.9065], ["B", "2a", 0.1222, 0.013, 0.072], ["B", "2a", 0.2787, 0.7741, 0.7425], ["B", "2a", 0.3393, 0.2239, 0.2], ["B", "2a", 0.4788, 0.7621, 0.5623], ["O", "2a", 0.0456, 0.6087, 0.9575], ["O", "2a", 0.0918, 0.7908, 0.7757], ["O", "2a", 0.127, 0.1644, 0.6251], ["O", "2a", 0.1469, 0.8724, 0.0102], ["O", "2a", 0.1945, 0.3242, 0.1137], ["O", "2a", 0.2724, 0.4427, 0.7303], ["O", "2a", 0.2886, 0.0559, 0.1678], ["O", "2a", 0.2921, 0.7818, 0.6051], ["O", "2a", 0.3454, 0.2511, 0.3463], ["O", "2a", 0.4509, 0.1742, 0.8426], ["O", "2a", 0.4542, 0.7552, 0.8373], ["O", "2a", 0.4737, 0.7583, 0.425]], "relaxed_in": "r²SCAN", "starting_structure": "a measured one from the Crystallography Open Database"}, "values": {"sites": {"K1": {"Vzz_1e21_V_per_m2": 1.38, "asymmetry": 0.91, "isotope": "39K", "quadrupole_coupling_size_MHz": 2.01, "highest_NQR_line_MHz": 1.13}, "K2": {"Vzz_1e21_V_per_m2": 2.74, "asymmetry": 0.76, "isotope": "39K", "quadrupole_coupling_size_MHz": 4.0, "highest_NQR_line_MHz": 2.18}, "Sr": {"Vzz_1e21_V_per_m2": -5.42, "asymmetry": 0.54, "isotope": "87Sr", "quadrupole_coupling_size_MHz": 40.0, "highest_NQR_line_MHz": 6.5}, "V": {"Vzz_1e21_V_per_m2": -2.77, "asymmetry": 0.88, "isotope": "51V", "quadrupole_coupling_size_MHz": 3.49, "highest_NQR_line_MHz": 0.685}, "B1": {"Vzz_1e21_V_per_m2": -0.25, "asymmetry": 0.87, "Vzz_axis": "at 73° to its shortest bond (to O)", "isotope": "11B", "quadrupole_coupling_size_MHz": 0.249, "highest_NQR_line_MHz": 0.139}, "B2": {"Vzz_1e21_V_per_m2": 2.51, "asymmetry": 0.1, "Vzz_axis": "at 89° to its shortest bond (to O)", "isotope": "11B", "quadrupole_coupling_size_MHz": 2.46, "highest_NQR_line_MHz": 1.23}, "B3": {"Vzz_1e21_V_per_m2": 2.57, "asymmetry": 0.31, "Vzz_axis": "at 89° to its shortest bond (to O)", "isotope": "11B", "quadrupole_coupling_size_MHz": 2.52, "highest_NQR_line_MHz": 1.28}, "B4": {"Vzz_1e21_V_per_m2": -0.5, "asymmetry": 0.88, "Vzz_axis": "at 24° to its shortest bond (to O)", "isotope": "11B", "quadrupole_coupling_size_MHz": 0.489, "highest_NQR_line_MHz": 0.274}, "B5": {"Vzz_1e21_V_per_m2": 2.56, "asymmetry": 0.16, "Vzz_axis": "at 89° to its shortest bond (to O)", "isotope": "11B", "quadrupole_coupling_size_MHz": 2.51, "highest_NQR_line_MHz": 1.26}, "O1": {"Vzz_1e21_V_per_m2": 7.49, "asymmetry": 0.45, "isotope": "17O", "quadrupole_coupling_size_MHz": 4.64, "highest_NQR_line_MHz": 1.34}, "O2": {"Vzz_1e21_V_per_m2": 9.21, "asymmetry": 0.33, "isotope": "17O", "quadrupole_coupling_size_MHz": 5.7, "highest_NQR_line_MHz": 1.68}, "O3": {"Vzz_1e21_V_per_m2": 2.4, "asymmetry": 0.72, "isotope": "17O", "quadrupole_coupling_size_MHz": 1.48, "highest_NQR_line_MHz": 0.411}, "O4": {"Vzz_1e21_V_per_m2": 8.98, "asymmetry": 0.33, "isotope": "17O", "quadrupole_coupling_size_MHz": 5.56, "highest_NQR_line_MHz": 1.63}, "O5": {"Vzz_1e21_V_per_m2": 9.02, "asymmetry": 0.81, "isotope": "17O", "quadrupole_coupling_size_MHz": 5.58, "highest_NQR_line_MHz": 1.52}, "O6": {"Vzz_1e21_V_per_m2": -3.13, "asymmetry": 0.6, "isotope": "17O", "quadrupole_coupling_size_MHz": 1.94, "highest_NQR_line_MHz": 0.548}, "O7": {"Vzz_1e21_V_per_m2": 8.19, "asymmetry": 0.4, "isotope": "17O", "quadrupole_coupling_size_MHz": 5.07, "highest_NQR_line_MHz": 1.48}, "O8": {"Vzz_1e21_V_per_m2": 7.81, "asymmetry": 0.43, "isotope": "17O", "quadrupole_coupling_size_MHz": 4.83, "highest_NQR_line_MHz": 1.4}, "O9": {"Vzz_1e21_V_per_m2": 8.62, "asymmetry": 0.34, "isotope": "17O", "quadrupole_coupling_size_MHz": 5.33, "highest_NQR_line_MHz": 1.57}, "O10": {"Vzz_1e21_V_per_m2": -2.42, "asymmetry": 0.84, "isotope": "17O", "quadrupole_coupling_size_MHz": 1.5, "highest_NQR_line_MHz": 0.407}, "O11": {"Vzz_1e21_V_per_m2": 8.07, "asymmetry": 0.06, "isotope": "17O", "quadrupole_coupling_size_MHz": 5.0, "highest_NQR_line_MHz": 1.5}, "O12": {"Vzz_1e21_V_per_m2": 6.29, "asymmetry": 0.61, "isotope": "17O", "quadrupole_coupling_size_MHz": 3.89, "highest_NQR_line_MHz": 1.1}}}, "ground_state": {"method": "r²SCAN", "program": "dft", "energy_above_hull_meV_per_atom": 0, "magnetic_order": "none"}, "notes_on_the_results": {"notes": ["By Löwdin's projections, B2's p orbital along the axis of Vzz holds 0.54 electrons, and the two across it 0.62 each on average; B3's p orbital along the axis of Vzz holds 0.51 electrons, and the two across it 0.61 each on average; B5's p orbital along the axis of Vzz holds 0.53 electrons, and the two across it 0.62 each on average. These counts move charge from anions to cations, so they compare only between sites with like neighbours, and to about 0.03 electron. In our tests an imbalance of under 0.2 electron followed the gradient poorly.", "Where the asymmetry is near 1, Vzz's sign and axis say little."]}, "run_times": {"this_property": ["r²SCAN single point with electric field gradients (42 atoms, 72 k-points): 24 s on 16 vCPUs (AMD EPYC).", "r²SCAN single point (42 atoms, 72 k-points): 51 s on 16 vCPUs (AMD EPYC).", "Together these used 20 vCPU-minutes."]}}